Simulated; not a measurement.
{"formula": "Ca2Pd12P7", "space_group": "P-3", "property": "orbital make-up of the electronic states", "method": {"name": "r²SCAN, with Löwdin's projections of the states", "program": "our DFT code", "known_error": "In our tests on 61 crystals, our DFT code and VASP agreed within 0.05 eV on a centre and 1 point on a share nine times in ten, but another choice of orbitals often changes a share by 10 to 60% of itself, and typically moves a centre by 0.1 eV, or by 0.3 for an early metal's d and 0.7 for a metal's p."}, "notes": ["Our DFT code projects the states on free atoms' orbitals, made orthogonal by Löwdin's method, and our own script averages over energy, so counts and shares are approximate.", "A shell's centre is the mean energy of the middle 80% of its filled states, over all its element's atoms, and its marks are the means around their 10% and 90% points. Its count includes its share of the bonds, so a formally empty shell has one too.", "Energies are from the Fermi level, and states are counted down to −12 eV, or −17 for P 3p. A shell may have gaps between its marks, so its centre is a mean and needn't be a level. Weight in a distant band can pull a mark far out, and the centre too.", "Densities of states are of both spins, and are converged to about 5%, except beside narrow peaks and in dips. Those at the Fermi level are averaged over about 0.1 eV, so beside a steep edge they take in its tail.", "The rest of the states lies in shells that aren't named, such as most elements' outer s, or in no orbital, as between the atoms. Most metals' empty p shells aren't projected on, so their neighbours' counts and shares take in part of that weight.", "The empty d shell of Ca is projected on for the shares, and not for the counts.", "The d shell of Ca is wide enough to take in part of the neighbours' states, so its weight at the Fermi level can be too high."], "structure": {"cell": {"a": 9.726, "c": 4.001}, "sites": [["Ca", "2d", "1/3", "2/3", 0.2485], ["Pd", "6g", 0.0613, 0.4394, 0.7484], ["Pd", "6g", 0.1018, 0.2493, 0.2606], ["P", "1a", 0, 0, 0], ["P", "6g", 0.1188, 0.7058, 0.7475]], "relaxed_in": "r²SCAN", "starting_structure": "a calculated one from the Alexandria database"}, "values": {"filled_shells": {"Pd 4d": {"electrons_per_atom": 9.1, "centre_eV": -3.82, "lower_mark_eV": -6.1, "upper_mark_eV": -1.8}, "P 3p": {"electrons_per_atom": 3.7, "centre_eV": -4.75, "lower_mark_eV": -6.9, "upper_mark_eV": -0.8}}, "states_at_the_fermi_level_per_eV_per_atom": 0.53, "mean_states_per_eV_per_atom_in_ranges_from_the_fermi_level": {"−1.5 to 0 eV": 0.46, "−0.3 to 0 eV": 0.45, "0 to 0.3 eV": 0.5, "0 to 1.5 eV": 0.43}, "shares_at_the_fermi_level_percent": {"Pd 4d": 46, "P 3p": 37, "Ca 3d": 6, "the rest": 11}, "states_at_the_fermi_level_per_eV_per_atom_of_its_element": {"Ca 3d": 0.35, "Pd 4d": 0.43, "P 3p": 0.6}}, "ground_state": {"method": "r²SCAN", "program": "our DFT code", "energy_above_hull_meV_per_atom": 25, "magnetic_order": "none"}, "notes_on_the_results": {"notes": ["Within 1.5 eV of the Fermi level the density of states, per eV and atom and averaged over about 0.1 eV, is highest (0.66) at −1.00 eV. Within 1.5 eV of the Fermi level it is lowest (0.28) at −0.65 eV."]}, "run_times": {"this_property": ["Our DFT code, r²SCAN single point with density of states, 2 runs (21 atoms, 225 k-points, 1,024-point k-mesh for the density of states): 58 to 95 s each on 16 vCPUs.", "Of these, the runs added for the analysis of the shells (methods run: r²SCAN) used 15 vCPU-minutes.", "Of these, the runs added for the analysis of the Fermi level (methods run: r²SCAN) used 25 vCPU-minutes.", "A calculation may also rest on runs that weren't added for it."]}}